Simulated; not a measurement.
{"formula": "Y3Si2O8Cl", "space_group": "Pnma", "property": "band gap", "method": {"name": "HSE06, without phonons or spin–orbit coupling, but for the values that name the coupling", "program": "dft"}, "notes": ["Coordinates of k are in the reciprocal axes of the conventional cell."], "caution": "The crystal's structure or ground state is in some doubt; see the notes after the results.", "structure": {"cell": {"a": 6.854, "b": 17.755, "c": 6.182}, "sites": [["Y", "4c", 0.2074, 0.25, 0.1163], ["Y", "8d", 0.0136, 0.5903, 0.3725], ["Si", "8d", 0.0225, 0.5997, 0.8785], ["O", "8d", 0.0112, 0.5306, 0.7098], ["O", "8d", 0.0331, 0.6759, 0.725], ["O", "8d", 0.1684, 0.1178, 0.9689], ["O", "8d", 0.1961, 0.5947, 0.0537], ["Cl", "4c", 0.4591, 0.25, 0.7622]], "relaxed_in": "r²SCAN", "starting_structure": "a measured one from the Crystallography Open Database"}, "values": {"band_gap_eV": 6.32, "gap_type": "indirect", "valence_top_at": "zone-boundary point k = (0, 0.5, 0.5)", "conduction_bottom_at": "Γ", "least_direct_gap_eV": 6.48, "least_direct_gap_at": "zone-boundary point k = (0, 0, 0.5)", "band_gap_with_spin_orbit_eV": 6.32}, "ground_state": {"method": "r²SCAN", "program": "dft", "energy_above_hull_meV_per_atom": 0, "band_gap_eV": 5.2, "magnetic_order": "none"}, "notes_on_the_results": {"notes": ["Spin–orbit coupling doesn't change the gap in r²SCAN on this structure, and so is taken not to change HSE06's.", "The remaining notes are on the crystal's structure and ground state.", "Learned potentials relaxed some other structures of this formula and put them higher, and DFT didn't calculate them, so one may still be lower."], "on_the_method": {"known_error": "In our tests on 19 crystals other than halides to which it gave over 6 eV, HSE06 missed the measured gap, mostly an edge of absorption, by 0.65 eV on average, and was usually too narrow."}}, "run_times": {"this_property": ["HSE06 single point with band energies (56 atoms, 8 k-points, bands at 4 k-points): 30 s on 32 vCPUs (AMD EPYC).", "r²SCAN+SOC single point with band energies (56 atoms, 12 k-points, with a search for the band edges over many further k-points): 48 s on 16 vCPUs (AMD EPYC).", "Together these used 29 vCPU-minutes.", "Of these, the runs added for a study of the band edges with spin–orbit coupling (methods run: r²SCAN+SOC) used 13 vCPU-minutes.", "A calculation may also rest on runs that weren't added for it."]}}